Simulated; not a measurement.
{"step": "Zn(C2H5)F* → ZnF* + C2H5*", "face": "Mo(110)", "about": "Part of a network of reactions for the thermal atomic layer deposition of Mo on itself. The slab was cut from the crystal at rev-vdW-DF2's lattice (a = 3.149 Å), and is 6.7 Å thick, with its lowest 50% of atoms held. In rev-vdW-DF2's tests of this slab with Cl, CO and an adatom, a finer k-mesh than the energies' moved an energy of adsorption by up to 0.03 eV (1.5%), a wider cell (where the site was the same) by 0.02 eV (0.8%), and more held layers by 0.02 eV (0.9%), where the percentages are of those energies' mean size. ", "method": "Plane-wave PAW DFT in our DFT code. rev-vdW-DF2 made the structures and vibrations, from starts that learned potentials proposed, and r²SCAN+rVV10, optB88-vdW and RPBE are single points on those structures. optB88-vdW is close kin to rev-vdW-DF2, so their agreement shows little, and RPBE has no dispersion, so it binds large fragments too weakly. A star marks what is adsorbed. Each fragment is alone in its cell on a clean face, where a film that grows is crowded and rough. Energies are electronic, with no zero-point energy unless they say so. The slab is Mo64, with its lowest 32 atoms held, in a cell of 1.12 nm² by 25 Å, with a dipole correction. Its k-mesh is 2×2 shifted for structures and 3×3 for energies, which are extrapolated from a Gaussian smearing of 0.2 eV. Each energy had a search for lower electronic states. rev-vdW-DF2's also tested for a magnet, and the other methods have spin only where it found one. Wavenumbers are with the slab held still, so by the reduced mass the stretch of a bond to one of its atoms is too low, by up to about half where that atom is much the lighter. Reactants and products are each at their lowest found, and apart, from runs that aren't among those timed here. Free molecules and solids were relaxed in rev-vdW-DF2 too, in cells and meshes of their own, and each method has one cutoff for them and the slab. Atoms count as bonded within 1.22 times the sum of their covalent radii plus 0.1 Å, and hollows of different stacking aren't told apart.", "search": "The learned potential PET-MAD began 18 scans and 40 guesses with the bonds half made, and refined the lowest, which it also tried at 24 other places. Another learned potential climbed from 32 copies of the lowest tops. DFT tried 4 of the lowest paths, and a lower one may exist. Moves between sites and conformers are taken to be faster than the step. One calculator jumped between all these structures, which is the likely cause of any warning on its trajectory's energy.", "known_errors": ["Against 15 barriers of small molecules on Ru, Rh, Ir and NiAl, derived from measurements (three are those of functionals that match molecular beams, one of them RPBE), the mean absolute error was 0.41 eV (46% of the mean size) in rev-vdW-DF2, 0.50 (55%) in r²SCAN+rVV10, 0.35 (39%) in optB88-vdW and 0.16 (18%) in RPBE. On average rev-vdW-DF2 put the 7 from the gas 0.56 eV (77%) too low, the 5 splittings on the surface 0.29 eV (31%) too low and the 3 recombinations 0.28 eV (22%) too high. In rev-vdW-DF2, 29 differences between them of over 0.2 eV (0.87 on average) were 58% off, and 86% had the right sign. So rev-vdW-DF2 missed our pass mark (0.2 eV and 25%, with differences under 50% off and 85% right in sign). RPBE met it. Trends between faces are barely tested. No measured case had a halogen, a precursor or a large ligand, or was on Mo or a silicide.", "In all 26 whole reactions that were checked against tabulated enthalpies (of metal halides, carbonyls and RuO₄), all four methods put the way from the gaseous precursor to the film too far uphill, by a mean 1.6 to 1.9 eV a molecule (47% to 57% of the mean size). Their spread doesn't show this error, and how it's shared among the steps is unknown.", "A random 162 steps were searched again on PET-MAD alone, about three times as hard and from another seed. In rev-vdW-DF2 its top was over 0.1 eV lower (about 14% of a typical barrier) in 24, and that much higher in 11. Only 10 of the lower ones were converged saddles that lead to the products, and those were at most 0.5 eV lower.", "As a test of the program alone, VASP made r²SCAN+rVV10 single points on the same structures for 1099 steps of smaller fragments without spin. Its barriers differed from our DFT code's by a mean 0.004 eV (0.6% of their mean size), and by at most 0.03."], "outcome": "The top is a saddle that was converged on DFT's forces, with a negative curvature along its mode. DFT relaxations from its two sides gave the structures before and after it. Those could stop at 0.05 eV/Å, so either may be a shelf and no true minimum.", "top_above_the_reactants_eV": {"rev-vdW-DF2": 0.05, "r²SCAN+rVV10": 0.1, "optB88-vdW": 0.04, "RPBE": 0.06, "range": "0.06 eV, of values near zero (0.06 eV without RPBE)"}, "top_above_the_free_molecule_eV": {"rev-vdW-DF2": -1.77, "r²SCAN+rVV10": -2.1, "optB88-vdW": -1.8, "RPBE": -0.48, "range": "1.62 eV, 105% of their mean size (0.33 eV without RPBE)", "signs": "agree"}, "reaction_energy_eV": {"rev-vdW-DF2": -0.89, "r²SCAN+rVV10": -0.84, "optB88-vdW": -0.83, "RPBE": -0.87, "range": "0.06 eV, 7% of their mean size (0.06 eV without RPBE)", "signs": "agree"}, "rates": {"about": "By transition-state theory, at kT/h over the highest in free energy of the top and the two sides, with no tunnelling, diffusion or count of equivalent paths. Where two fragments meet, a constant is per site, and is to be multiplied by both coverages. The adsorbate's atoms vibrate harmonically on a rigid slab, with imaginary modes and those under 50 cm⁻¹ raised to that, which understates the entropy of what is loosely bound.", "°C": [200, 300, 400], "forward": {"rev-vdW-DF2_zero_point_change_to_the_top_eV": -0.01, "rev-vdW-DF2_prefactor_over_the_top_at_300_°C_per_s": "3.9e+12", "log10_rate_constant_per_s": {"rev-vdW-DF2": [12.1, 12.2, 12.3], "r²SCAN+rVV10": [11.6, 11.8, 11.9], "optB88-vdW": [12.2, 12.3, 12.4], "RPBE": [12.1, 12.2, 12.2], "range": [0.6, 0.5, 0.5], "range_without_RPBE": [0.6, 0.5, 0.5]}}, "backward": {"rev-vdW-DF2_zero_point_change_to_the_top_eV": 0.01, "rev-vdW-DF2_prefactor_over_the_top_at_300_°C_per_s": "5.4e+12", "log10_rate_constant_per_s": {"rev-vdW-DF2": [2.6, 4.4, 5.6], "r²SCAN+rVV10": [2.6, 4.4, 5.7], "optB88-vdW": [3.3, 5.0, 6.2], "RPBE": [2.7, 4.5, 5.7], "range": [0.7, 0.6, 0.6], "range_without_RPBE": [0.7, 0.6, 0.6]}}, "from_the_gas": {"about": "Of an ideal gas that is trapped at every collision, and then either leaves or takes this step, on 15 sites a nm².", "collisions_per_site_and_s_at_10_Pa": [7600.0, 6900.0, 6400.0], "log10_chance_per_collision": {"rev-vdW-DF2": [0.0, 0.0, 0.0], "r²SCAN+rVV10": [0.0, 0.0, 0.0], "optB88-vdW": [0.0, 0.0, 0.0], "RPBE": [-0.1, -0.6, -1.0], "range": [0.1, 0.6, 1.0], "range_without_RPBE": [0.0, 0.0, 0.0]}}}, "in_rev-vdW-DF2": {"apart": {"Zn(C2H5)F*": "Zn to 4 Mo; C to 1 Mo; H to 1 Mo; F to 1 Mo", "ZnF*": "Zn to 3 Mo; F to 1 Mo", "C2H5*": "C to 3 Mo; H to 1 Mo (×3); C to 1 Mo"}, "along_the_path": {"before": {"eV_against_the_top_on_the_structures_mesh": -0.04, "parting_Zn1–C2_Å": 2.27, "bonded": "Zn to 4 Mo; C to 1 Mo; H to 1 Mo; F to 1 Mo"}, "top": {"eV_against_the_top_on_the_structures_mesh": 0.0, "parting_Zn1–C2_Å": 2.55, "bonded": "Zn to 4 Mo; C to 1 Mo (×2); H to 1 Mo; F to 1 Mo"}, "after": {"eV_against_the_top_on_the_structures_mesh": -0.96, "parting_Zn1–C2_Å": 3.63, "bonded": "Zn to 3 Mo; C to 3 Mo; H to 1 Mo (×3); C to 1 Mo; F to 1 Mo"}}, "at_the_top": {"bonds_to_the_slab_Å": {"Zn1–Mo(s)": [2.65, 2.69, 2.76, 3.18], "C2–Mo(s)": [2.36], "C5–Mo(s)": [2.69], "H7–Mo(s)": [2.08], "F9–Mo(s)": [2.05]}, "own_bonds_Å": {"C2–H3": 1.12, "C2–H4": 1.11, "C2–C5": 1.53, "C5–H6": 1.1, "C5–H7": 1.14, "C5–H8": 1.1, "Zn1–F9": 2.2}, "bader_charge_e": -0.91, "bader_charges_e": {"Zn1": 0.24, "C2": -0.32, "H3": -0.06, "H4": -0.01, "C5": -0.04, "H6": 0.03, "H7": -0.07, "H8": 0.04, "F9": -0.72}, "work_function_eV": {"clean": 4.84, "with_it": 4.43}, "d_band_centre_of_the_bonded_atoms_when_clean_eV": -0.21, "largest_move_of_a_slab_atom_Å": 0.18, "wavenumbers_cm-1": "110i 55 90 101 118 154 159 191 224 308 376 383 526 845 921 967 1140 1176 1302 1351 1380 1517 2528 2665 2878 2919 3015", "structure_Å": "Zn1 0.00 0.00 2.04; C2 -0.81 -2.41 2.29; H3 -0.64 -1.65 3.10; H4 -1.88 -2.63 2.43; C5 0.03 -3.61 2.70; H6 -0.26 -4.01 3.69; H7 -0.13 -4.55 2.08; H8 1.11 -3.37 2.74; F9 1.86 -1.17 2.17; Mo(s) -0.78 -1.64 0.06; Mo(s) -1.61 1.06 0.06; Mo(s) 2.08 -1.51 0.17; Mo(s) 1.16 1.14 -0.05; Mo(s) 0.19 -4.13 0.07"}}, "notes": ["No barrier was sought between the gas and its adsorbed state."], "run_times": ["a search for a fragment's poses with the learned potential PET-MAD (73 atoms): 601 s on 16 vCPUs (Intel Xeon).", "a search for a step's saddles with the learned potential PET-MAD (73 atoms): 1,611 s on 16 vCPUs (AMD EPYC).", "rev-vdW-DF2 search for a saddle and its ends in our DFT code, with the learned potential PET-MAD choosing the steps, 2 runs (73 atoms): 755 to 1,769 s each on 16 vCPUs (AMD EPYC, Intel Xeon).", "rev-vdW-DF2 relaxation of a slab in our DFT code (64 atoms): 29 s on 16 vCPUs (AMD EPYC).", "rev-vdW-DF2 single point on a slab in our DFT code, with a search for lower electronic states, 3 runs (64 to 73 atoms): 20 to 281 s each on 16 vCPUs (AMD EPYC).", "r²SCAN+rVV10 single point on a slab in our DFT code, with a search for lower electronic states, 2 runs (64 to 73 atoms): 166 to 258 s each on 16 vCPUs (AMD EPYC, Intel Xeon).", "optB88-vdW single point on a slab in our DFT code, with a search for lower electronic states, 2 runs (64 to 73 atoms): 41 to 73 s each on 16 vCPUs (AMD EPYC).", "RPBE single point on a slab in our DFT code, with a search for lower electronic states, 2 runs (64 to 73 atoms): 45 to 53 s each on 16 vCPUs (AMD EPYC).", "searches for saddles and their ends with a learned potential, and not DFT (73 atoms): 26 s on one shared H100.", "rev-vdW-DF2 force constants of an adsorbate by finite differences in our DFT code, 2 runs (73 atoms): 521 to 1,205 s each on 16 vCPUs (AMD EPYC, Intel Xeon)."]}